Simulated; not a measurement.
{"formula": "La3Pd2Au9", "space_group": "Immm", "property": "electric field gradients and quadrupole couplings", "method": {"name": "r²SCAN", "program": "our DFT code", "known_error": "These runs use's own PAW data, which differ from the ground state's."}, "notes": ["The gradients are for atoms at rest. Vzz is the tensor's principal value of largest size. A coupling is the size of eQVzz/h, for the isotope's tabulated quadrupole moment Q (Stone, IAEA, INDC(NDS)-0833, 2021). A site's number counts its element's sites in the structure's order.", "Spin–orbit coupling is left out, which can move the gradients at and beside Au. In our tests it moved some heavy elements' by next to nothing, and Bi's in Bi₂Se₃ by over half."], "caution": "Some of these results are doubtful; see the notes after them.", "values": {"sites": {"La1": {"Vzz_1e21_V_per_m2": -3.75, "asymmetry": 0.24, "isotope": "139La", "quadrupole_coupling_size_MHz": 18.7, "highest_NQR_line_MHz": 3.98}, "La2": {"Vzz_1e21_V_per_m2": -0.77, "asymmetry": 0.12, "isotope": "139La", "quadrupole_coupling_size_MHz": 3.82, "highest_NQR_line_MHz": 0.818}, "Pd": {"Vzz_1e21_V_per_m2": 4.79, "asymmetry": 0.87, "isotope": "105Pd", "quadrupole_coupling_size_MHz": 76.5, "highest_NQR_line_MHz": 20.7}, "Au1": {"Vzz_1e21_V_per_m2": 19.2, "asymmetry": 0.59, "Vzz_axis": "along c", "isotope": "197Au", "quadrupole_coupling_size_MHz": 254, "highest_NQR_line_MHz": 134}, "Au2": {"Vzz_1e21_V_per_m2": 23.6, "asymmetry": 0.0, "Vzz_axis": "at 73° to its shortest bond (to Au)", "isotope": "197Au", "quadrupole_coupling_size_MHz": 312, "highest_NQR_line_MHz": 156}, "Au3": {"Vzz_1e21_V_per_m2": 16.7, "asymmetry": 0.96, "Vzz_axis": "towards a neighbouring Au", "isotope": "197Au", "quadrupole_coupling_size_MHz": 221, "highest_NQR_line_MHz": 126}}}, "structure": {"cell": {"a": 4.607, "b": 9.97, "c": 13.026}, "sites": [["La", "2a", 0, 0, 0], ["La", "4i", 0, 0, 0.3043], ["Pd", "4h", 0, 0.1669, 0.5], ["Au", "2d", 0.5, 0, 0.5], ["Au", "8l", 0, 0.2766, 0.1234], ["Au", "8l", 0, 0.3636, 0.3389]], "relaxed_in": "r²SCAN", "starting_structure": "a calculated one from the Alexandria database"}, "ground_state": {"method": "r²SCAN", "program": "our DFT code", "energy_above_hull_meV_per_atom": 43, "magnetic_order": "none"}, "notes_on_the_results": {"notes": ["By Löwdin's projections in our DFT code, Au1's d orbitals hold 9.69 electrons, and dxy + dx²−y² − (dxz + dyz)/2 − dz² is +0.01, with z along the axis of Vzz; Au2's d orbitals hold 9.70 electrons, and dxy + dx²−y² − (dxz + dyz)/2 − dz² is +0.01, with z along the axis of Vzz; Au3's d orbitals hold 9.68 electrons, and dxy + dx²−y² − (dxz + dyz)/2 − dz² is −0.02, with z along the axis of Vzz. These counts move charge from anions to cations, so they compare only between sites with like neighbours, and to about 0.03 electron. A positive imbalance makes Vzz more positive, but uneven p orbitals, which aren't counted, often outweigh it.", "The gradient at Pd is what is left of large parts that cancel. In our repeats of gradients over 0.3 × 10²¹ V/m² that passed our other checks, our DFT code's and VASP's sizes differed by over a quarter at 3 of 36 sites of Pd.", "The gradient at Au1, Au2 and Au3 is less sure than the known error says. Those of linear gold(I) were 11 to 38% too small, and those of square-planar gold(III) up to 1.9 mm/s off, most of all where the measured one is near zero.", "At La1, La2 and Pd, a coarser mesh of k-points may change the gradient by up to a quarter, or by 0.04 × 10²¹ V/m² where it is small.", "Where the asymmetry is near 1, Vzz's sign and axis say little."]}, "run_times": {"this_property": ["Our DFT code, r²SCAN single point with electric field gradients (14 atoms, 675 k-points): 2.8 min on 4 vCPUs (Intel Xeon).", "Our DFT code, r²SCAN single point with electric field gradients on a coarser k-mesh as a check (14 atoms, 288 k-points): 1.9 min on 4 vCPUs (Intel Xeon).", "Our DFT code, r²SCAN single point (14 atoms, 288 k-points): 11 s on 16 vCPUs (AMD EPYC).", "Together these used 22 vCPU-minutes."]}}